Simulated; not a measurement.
{"film": "amorphous Si₄O₅N₂", "guest": "In", "method": "Plane-wave PAW DFT in our DFT code, at Γ, in fixed periodic cells with one added atom of the guest. Many starts were proposed by a learned potential, and r²SCAN found every structure here, with a cutoff of 330 eV, coarse grids and a held total spin. Energies are single points at those structures, with a free spin and the program's search for lower electronic states, in r²SCAN, r²SCAN+rVV10 and PBEsol at 570 eV, and in HSE06 and DD-PBE0 at 510 eV. (The cutoffs are smooth, and the program's warnings quote their upper ends, 10% higher.) Another method may prefer another site, spin or path than r²SCAN's. DD-PBE0 is PBE0 with 1/ε∞ of exact exchange, here 0.39. A full shell with a wide gap was tested for a magnetic state only in r²SCAN. There is no spin–orbit coupling, and no thermal or zero-point term. A cell's highest filled and lowest empty Kohn–Sham levels are given where they lie at the guest, shifted for its images, which can put them outside the gap.", "cells": "The film is modelled by 6 periodic cells, with no surface, which were chosen from 32 for a low energy, a wide gap and few dangling bonds. First learned NEP potentials quenched them from the melt at a median rate of about 4 K/ps and a chosen density, with springs against gas molecules, and the learned PET-MAD-S 1.6 annealed those. r²SCAN, in an earlier build of our DFT code, then aged each by keeping whichever of over 100 local disturbances lowered it, and r²SCAN+rVV10 relaxed it to zero stress. This record uses 2 of them.", "check_against_measurements": "We found no measured energy of solution or charge level to check these against. Ten ions' bonds in silica, two silicate glasses and As₂Se₃ were a mean of 3.7% from those in X-ray absorption, and mostly too long, which missed our mark of 3%. The measured ions have compensating charges nearby, which these lack, and six are in a glass of another composition.", "known_errors": "Cells scatter by a median 0.14 eV, and in 10 trials another seed's first search moved the stablest energy by a mean of 0.15 eV (each about 6% of a typical one), and at worst by 0.65 eV. In cells four times as large, 9 energies at charge +1 moved by a mean of 0.02 eV (about 1%), 16 at +2 by 0.10 eV (2%), and 10 at higher charges by 0.25 eV (5%), and at worst by 0.53 eV. About a tenth of charged sites have a potential that is centred away from the guest, and can be further off. VASP's r²SCAN, at the same structures, differed from 21 energies of solution by a mean of 0.04 eV (1.5%). A search twice as hard found a site over 0.1 eV lower for 16 of 81 charges, and ended that much higher for 3. Real films have rarer and deeper sites, and other defects, than a few small cells do, and their density may differ.", "film_alone": {"atoms_in_a_cell": {"N": 20, "O": 50, "Si": 40}, "density_g_per_cm3": 2.5, "r²SCAN_permittivity_at_Γ_as_a_median_of_three_cells": {"static": 4.71, "optical": 2.55}, "gap_at_Γ_eV": {"r²SCAN": 4.7, "r²SCAN+rVV10": 4.6, "PBEsol": 4.09, "HSE06": 5.65, "DD-PBE0": 7.7}}, "definitions": "An energy of solution is that of moving one atom from its own crystal (tetragonal In, relaxed in each semilocal method on a dense mesh), or from the vacuum, to the lowest site found in a cell. Any electrons go to or from the middle of that method's gap. A real contact sets another Fermi level, and each eV higher adds the charge × 1 eV, so a negative energy needn't mean that the metal dissolves. A charge is the whole cell's, and needn't be the guest's oxidation state. Its images are corrected by Kumagai and Oba's scheme. Charges from 0 to +3 were tried. A learned potential relaxed over 100 starts in a cell, in its voids and its bonds, and at each charge r²SCAN relaxed the lowest few and some others. The guest replaces no atom, so a slow reaction with the film could end lower. A charge has values only if r²SCAN leaves no loose electron, hole or spin in the film in at least half of the cells, though the film's own bonds may take up or give a pair of electrons. A level under 0 or over the gap lies in a band. Two of the film's atoms count as bonded up to 0.33 Å over their covalent radii's sum, unless both are Si, Ge, B or P and they share two or more N, O or C neighbours. A bond is listed as broken or made only if their distance also changes by over 0.5 Å, and a metal's contacts with metals, Si or Ge aren't listed.", "stablest_charge_at_mid-gap": {"r²SCAN": "+1", "r²SCAN+rVV10": "+1", "PBEsol": "+1", "HSE06": "+1", "DD-PBE0": "+1"}, "its_mean_energy_of_solution_eV": {"from_its_crystal": {"r²SCAN": 0.61, "r²SCAN+rVV10": 0.42, "PBEsol": 0.73}, "from_the_free_atom": {"r²SCAN": -1.79, "r²SCAN+rVV10": -2.22, "PBEsol": -2.0, "HSE06": -1.66, "DD-PBE0": -1.76}}, "references'_moments_μB": {"the_free_atom": 1.0}, "mean_charge_levels_over_the_valence_edge_eV": {"r²SCAN": {"+3/+2": -0.66, "+2/+1": 0.05}, "r²SCAN+rVV10": {"+3/+2": -0.65, "+2/+1": 0.06}, "PBEsol": {"+3/+2": -0.74, "+2/+1": -0.23}, "HSE06": {"+3/+2": 0.05, "+2/+1": 0.6}, "DD-PBE0": {"+3/+2": 1.25, "+2/+1": 1.76}}, "methods_agree_on": {"the_stablest_charge": true, "the_sign_from_its_crystal": true, "the_sign_from_the_free_atom": true}, "by_charge": {"+1": {"mean_from_its_crystal_eV": {"r²SCAN": 0.61, "r²SCAN+rVV10": 0.42, "PBEsol": 0.73}, "mean_from_the_free_atom_eV": {"r²SCAN": -1.79, "r²SCAN+rVV10": -2.22, "PBEsol": -2.0, "HSE06": -1.66, "DD-PBE0": -1.76}, "r²SCAN_lowest_sites": {"cell 1": {"from_its_crystal_eV": 0.56, "charge_correction_in_that_eV": 0.36, "film's_bonds_changed": "none", "neighbours_Å": "N 2.54", "guest's_Bader_charge_e": 0.85, "cell's_moment_μB": 0, "highest_filled_level": {"over_the_film's_valence_edge_eV": -0.16, "share_on_the_guest": 0.47}, "lowest_empty_level": {"over_the_film's_valence_edge_eV": 4.17, "share_on_the_guest": 0.47}, "atoms_within_3.6_Å_of_the_guest_xyz": "N -1.59 -1.64 1.11; O -0.34 -0.13 2.74; O 2.04 1.69 1.16; N -1.46 1.03 -2.44; N -0.30 -1.84 -2.47; O -2.94 1.31 -0.30; Si -1.09 -1.57 2.79; Si -1.00 -0.47 -3.27; O 1.01 2.32 -2.40; N 3.56 -0.01 -0.28; O 2.37 -2.12 -1.66"}, "cell 2": {"from_its_crystal_eV": 0.66, "charge_correction_in_that_eV": 0.33, "film's_bonds_changed": {"broken": {"Si–N": 2, "Si–O": 1}, "made": {"Si–N": 1, "Si–O": 2}}, "neighbours_Å": "N 2.48", "guest's_Bader_charge_e": 0.81, "cell's_moment_μB": 0, "highest_filled_level": {"over_the_film's_valence_edge_eV": -0.54, "share_on_the_guest": 0.41}, "lowest_empty_level": {"over_the_film's_valence_edge_eV": 3.61, "share_on_the_guest": 0.5}, "atoms_within_3.6_Å_of_the_guest_xyz": "N -0.51 2.40 -0.39; N 2.97 0.46 0.17; O 0.17 -0.37 -3.08; O 1.51 2.05 1.88; O -2.65 1.51 0.85; O -1.83 1.11 -2.43; Si -1.58 2.76 0.86; O -1.65 -1.82 2.19; Si -1.05 2.45 -1.94; O 2.36 -2.30 1.20"}}}, "+2": {"mean_from_its_crystal_eV": {"r²SCAN": 2.91, "r²SCAN+rVV10": 2.67, "PBEsol": 3.0}, "mean_from_the_free_atom_eV": {"r²SCAN": 0.52, "r²SCAN+rVV10": 0.02, "PBEsol": 0.28, "HSE06": 0.57, "DD-PBE0": 0.33}, "r²SCAN_lowest_sites": {"cell 1": {"from_its_crystal_eV": 2.65, "charge_correction_in_that_eV": 1.25, "film's_bonds_changed": {"broken": {"Si–N": 1}, "made": {"Si–O": 1}}, "neighbours_Å": "N 2.11, N 2.56", "guest's_Bader_charge_e": 1.28, "cell's_moment_μB": 1.0, "guest's_Hirshfeld_moment_μB": 0.58, "highest_filled_level": {"over_the_film's_valence_edge_eV": -0.87, "share_on_the_guest": 0.48}, "lowest_empty_level": {"over_the_film's_valence_edge_eV": 0.43, "share_on_the_guest": 0.53}, "atoms_within_3.6_Å_of_the_guest_xyz": "N -0.95 -1.44 1.22; N -0.08 -1.42 -2.13; N -1.18 1.36 -2.06; O -0.27 0.37 2.93; Si -0.78 -0.09 -3.02; O -2.71 1.59 0.06; Si -0.89 -1.13 2.91; Si -2.09 -2.54 0.63; O 2.58 -1.71 -1.37; O 2.21 2.16 1.39"}, "cell 2": {"from_its_crystal_eV": 3.17, "charge_correction_in_that_eV": 1.32, "film's_bonds_changed": {"broken": {"Si–N": 2, "Si–O": 1}, "made": {"Si–N": 1, "Si–O": 2}}, "neighbours_Å": "N 2.18, N 2.35, O 2.57", "guest's_Bader_charge_e": 1.24, "cell's_moment_μB": 1.0, "guest's_Hirshfeld_moment_μB": 0.56, "lowest_empty_level": {"over_the_film's_valence_edge_eV": -0.17, "share_on_the_guest": 0.51}, "atoms_within_3.6_Å_of_the_guest_xyz": "N -1.00 1.89 -0.40; N 2.34 0.00 0.11; O 0.98 1.53 1.82; O -0.33 -0.78 -3.03; Si 2.52 1.56 1.18; Si -2.11 2.27 0.87; Si -1.59 1.98 -1.99; Si 3.05 -0.63 -1.46; O -2.37 0.64 -2.45; O -3.20 1.06 0.79; O 1.80 -2.76 1.17; O 2.09 -1.04 -2.68; Si 3.00 -1.76 0.78"}}}, "+3": {"mean_from_its_crystal_eV": {"r²SCAN": 5.92, "r²SCAN+rVV10": 5.62, "PBEsol": 5.78}, "mean_from_the_free_atom_eV": {"r²SCAN": 3.52, "r²SCAN+rVV10": 2.97, "PBEsol": 3.06, "HSE06": 3.34, "DD-PBE0": 2.93}, "r²SCAN_lowest_sites": {"cell 1": {"from_its_crystal_eV": 5.7, "charge_correction_in_that_eV": 2.85, "film's_bonds_changed": {"broken": {"Si–N": 1}, "made": {"Si–O": 1}}, "neighbours_Å": "N 2.03, N 2.23, N 2.45, O 2.50", "guest's_Bader_charge_e": 1.74, "cell's_moment_μB": 0, "lowest_empty_level": {"over_the_film's_valence_edge_eV": -0.2, "share_on_the_guest": 0.5}, "atoms_within_3.6_Å_of_the_guest_xyz": "N -0.31 -1.43 1.40; N -0.47 1.26 -1.77; N 0.56 -1.43 -1.91; O -2.01 1.47 0.27; Si -0.10 -0.16 -2.90; Si -2.23 1.57 -1.39; Si -1.45 -2.61 0.85; O 0.34 0.37 3.14; Si -0.25 -1.13 3.13; N -1.46 -3.08 -0.80; O -3.11 0.25 -1.77"}, "cell 2": {"from_its_crystal_eV": 6.13, "charge_correction_in_that_eV": 2.88, "film's_bonds_changed": {"broken": {"Si–N": 2, "Si–O": 1}, "made": {"Si–O": 2}}, "neighbours_Å": "N 1.96, N 1.99, O 2.47, N 2.59", "guest's_Bader_charge_e": 1.7, "cell's_moment_μB": 0, "lowest_empty_level": {"over_the_film's_valence_edge_eV": 0.78, "share_on_the_guest": 0.39}, "atoms_within_3.6_Å_of_the_guest_xyz": "N -1.76 0.85 0.05; N 1.82 -0.69 0.39; O 0.57 0.51 2.35; N 0.64 2.28 -1.05; Si 2.15 0.39 1.74; Si -2.27 0.86 -1.56; O -1.01 1.11 -2.58; O 1.72 0.49 -2.54; O -0.80 -1.84 -2.40; Si 0.56 1.64 -2.65; Si 2.53 -1.73 -0.82; Si -2.73 1.08 1.46; O 1.59 -2.27 -2.02; Si 1.93 2.91 -0.03; N 2.66 2.03 1.32"}}}}, "charges_with_no_value": {"0": "In r²SCAN much of the spin lies in the film, away from the guest, in most or all of the cells."}, "run_times": ["the guest's starting places, by geometry alone, 2 runs: 10 s each on 4 vCPUs (AMD EPYC).", "relaxations with a learned potential, and not DFT, 16 runs (111 atoms): 5 to 27 s each on one shared H100.", "relaxations at each charge, in r²SCAN at the searches' cutoff, in our DFT code, 2 runs (111 atoms): 3,620 to 3,850 s each on 8 vCPUs (Intel Xeon).", "single points in r²SCAN, then r²SCAN+rVV10, then PBEsol, with the search for lower states, in our DFT code, 8 runs (110 to 111 atoms): 59 to 1,024 s each on 8 vCPUs (AMD EPYC, Intel Xeon).", "single points in HSE06, then DD-PBE0, with the search for lower states, in our DFT code, 2 runs (110 atoms): 13 s each on one H200.", "single points in HSE06, then DD-PBE0, with the search for lower states, in our DFT code, 6 runs (111 atoms): 16 to 43 s each on one H100.", "relaxations of the film with the guest taken out, in r²SCAN at the searches' cutoff, in our DFT code, 2 runs (110 atoms): 131 to 848 s each on 4 vCPUs (AMD EPYC, Intel Xeon).", "single points in r²SCAN, with the search for lower states, in our DFT code (110 atoms): 127 s on 8 vCPUs (Intel Xeon).", "the free atom in r²SCAN, in our DFT code (1 atoms): 252 s on 8 vCPUs (AMD EPYC).", "the free atom in r²SCAN+rVV10, in our DFT code (1 atoms): 210 s on 8 vCPUs (AMD EPYC).", "the free atom in PBEsol, in our DFT code (1 atoms): 164 s on 8 vCPUs (AMD EPYC).", "the free atom in HSE06, in our DFT code (1 atoms): 143 s on 8 vCPUs (AMD EPYC).", "the free atom in DD-PBE0, in our DFT code (1 atoms): 332 s on 8 vCPUs (Intel Xeon).", "the guest's own crystal, relaxed in r²SCAN, in our DFT code (1 atoms): 46 s on 8 vCPUs (AMD EPYC).", "the guest's own crystal, relaxed in r²SCAN+rVV10, in our DFT code (1 atoms): 32 s on 8 vCPUs (AMD EPYC).", "the guest's own crystal, relaxed in PBEsol, in our DFT code (1 atoms): 26 s on 8 vCPUs (AMD EPYC)."]}